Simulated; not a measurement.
{"defect": "interstitial H", "place": "0.2 Å into the β-Ga₂O₃ from interface 1, β-Ga₂O₃(-201) under amorphous Al₂O₃", "stack": "amorphous Al₂O₃ on β-Ga₂O₃(-201)", "series": ["interstitial H in a stack of amorphous Al₂O₃ on β-Ga₂O₃(-201), by its depth at interface 1, β-Ga₂O₃(-201) under amorphous Al₂O₃"], "model": "The clean cell has 270 atoms and is 10.6 × 10.6 Å in the plane. It repeats 14 Å of β-Ga₂O₃ and 11 Å of amorphous Al₂O₃, with no vacuum. The periodic stack has 14 Å of β-Ga₂O₃(-201), at its own lattice, and 11 Å of amorphous Al₂O₃, with two abrupt interfaces and no hydrogen. The glass was melted and quenched between the crystal's faces, with springs to keep the crystal whole, on the learned potential NEP89, and then annealed on the learned potential PET-MAD, while a restraint kept the layers from polarising along the normal. This one was chosen from 8 that r²SCAN relaxed, by their energies, gaps, built-in fields and odd coordinations. r²SCAN aged it by keeping whichever of 350 local disturbances lowered it, and relaxed its atoms and its period. It keeps a mean in-plane tension of 4 GPa, the interfaces' own included. It is one model of many possible local structures. The Al₂O₃ has partly ordered, following the crystal, with its O in five planes, so it is no true glass, though its band edges are taken as the glass's.", "method": "Plane-wave PAW DFT in our DFT code, with waves that fade out about a cutoff of 510 eV and end at 561, the one k-point (¼, ¼, ¼) and 0.01 eV of Gaussian smearing. The meta-GGA r²SCAN and the screened hybrid HSE06 each relaxed all the atoms, at a fixed lattice. The learned potential PET-MAD, which knows no charge, relaxed 112 starts near this site and proposed 32 forms. Rough neutral single points, and then the relaxed states' orbitals, suggested which charges could be stable with the Fermi level between about 0.4 and 5.8 eV on HSE06's scale below. No charge past ±4 was tried, nor past ±2 in a cell that differs from the clean one only by an O atom or an added H. r²SCAN relaxed the likeliest forms, and some that were built by rule, with the charge +1, 0 or −1. In each charge that it held, it also relaxed any new form among the lowest two that another learned potential found from those forms and 32 or more distortions. That search had two rounds, whose starts and forms are counted together, repeats included. The second had more and other distortions, and handed up to twice as many forms to r²SCAN. HSE06 relaxed the lowest of them and further starts, with the charge +1, 0 or −1. Each charge's lowest state was then solved again, in every functional, with a free spin and a search for lower electronic states. A charge counts only if it stays at the defect. Its periodic images are removed by this study's own solution of Komsa and Pasquarello's model, with a Gaussian charge and a fitted dipole between layers of calculated permittivity, lined up at the far atoms. As a check, HSE06 relaxed each state again in a cell of twice the area, without that search. A layer's band edges are calculated apart, in the same functional on a k-mesh, and lined up by the potential at its inner atoms. They are the bulk material's, and lack a thin layer's confinement, though a monolayer's are those of the lone sheet. A crystal's have r²SCAN's shift from spin–orbit coupling, which nothing else has, and a glass's lie in the tails of its bands. No energy has vibrations or temperature.", "known_errors": "Against 10 measured levels of dangling bonds at Si and SiC under SiO₂, HSE06 was 0.58 eV off on average (28% of the gap). That failed our check, as it did no better between like cases than predicting no change. On Si its +1/0 levels were on average 0.31 eV too low (28%), and its 0/−1 levels 0.13 eV too high (12%). On SiC those of a C adatom over a second-layer C, which may not be the measured centre, were 2.01 eV too high (62%). Against 46 measured levels of main-group defects in bulk crystals, placed in the middle of such stacks' channels, HSE06 gave a value for 43, and was 0.13 eV off on average (7% of the gap). That missed our marks, but beat predicting no change between like cases. Against 24 measured levels of transition metals placed likewise, HSE06 was 0.18 eV off on average (13% of the gap). That passed our check. Against 9 measured levels in insulators, which are less surely assigned, HSE06 gave a value for 7, and was 0.54 eV off on average (8% of the insulator's calculated gap), mostly too low. That missed our marks, but beat predicting no change between like cases. Against 36 measured valence offsets at insulators, HSE06 was 0.73 eV off on average (36% of their size), mostly too low. That missed our marks, but beat predicting no change between like cases. HSE06's isotropic hyperfine couplings were a median of 22% from 9 measured ones. That missed our marks, but beat predicting no change between like cases. This stack's HSE06 barrier for holes from β-Ga₂O₃ into amorphous Al₂O₃, as a mean over its interfaces, is 0.77 eV (14% of the latter layer's calculated gap) under the median of 3 laboratories' measurements, which span 0.8 eV. A 4×4 k-mesh moved r²SCAN's formation energies of seven defects by up to 0.03 eV (about 1%) in a stack on Si that is 12 Å wide, and a Si vacancy's by 0.18 eV (about 5%) in one of 11 Å. The search for forms had one round unless the method says two, and it can miss a lower one, above all in a glass. After one round, a harder search put some charge over 0.1 eV lower in r²SCAN in 18 of 70 random defects, by 0.55 eV on average (19% of those formation energies) and up to 1.3. After two, a third round did so in 8 of 50 others, by 0.47 eV on average (23% of those formation energies) and up to 1.0. A state with fewer than two unpaired electrons had our DFT code's light search for lower electronic states, and its standard one lowered none of 180 such states. In 139 defects, VASP's r²SCAN levels on the same structures differed by 0.02 eV on average (0.8% of the first layer's HSE06 gap).", "notes": ["In charge +1 it lies 2.9 Å into the amorphous Al₂O₃ from interface 1, β-Ga₂O₃(-201) under amorphous Al₂O₃.", "In HSE06 the valence band of amorphous Al₂O₃ reaches into the gap of β-Ga₂O₃, to 0.68 eV, so a level or a Fermi level under that lies in that band.", "At a level outside the gap of β-Ga₂O₃, one of the two charges would in time give its carrier to those bands. It stays at the defect here, since this thin cell's gap is wider or its own atoms hold it."], "conventions": "Edges, levels and orbitals count from each functional's own valence edge of β-Ga₂O₃, where that layer comes nearest to the defect. A formation energy has the Fermi level there, and exchanges atoms with H₂ molecules. Atoms keep their numbers in the clean stack. The near atoms' places count from the defect's centre, with z across the layers. Each is at its periodic image nearest that, so a bond may cross the cell's edge. An IAO charge is an atom's charge in our DFT code's intrinsic atomic orbitals. A distortion includes any shift of whole layers against each other, which so small a cell can exaggerate.", "band_edges_eV": {"HSE06": {"β-Ga₂O₃": {"valence": 0.0, "conduction": 4.19}, "amorphous Al₂O₃": {"valence": 0.68, "conduction": 6.12}}, "HISS": {"β-Ga₂O₃": {"valence": 0.0, "conduction": 5.35}, "amorphous Al₂O₃": {"valence": 0.74, "conduction": 7.25}}, "TASK": {"β-Ga₂O₃": {"valence": 0.0, "conduction": 4.22}, "amorphous Al₂O₃": {"valence": 0.73, "conduction": 6.85}}, "r²SCAN": {"β-Ga₂O₃": {"valence": 0.0, "conduction": 3.02}, "amorphous Al₂O₃": {"valence": 0.67, "conduction": 5.05}}, "G₀W₀ from HSE06, in the bulk crystal, on HSE06's scale, with no like correction to the defect's levels": {"known_error": "G₀W₀'s edges aren't shown to be better than the hybrids'. It has no vertex terms or vibrations, its gap of Si is 1.41 eV, or 26% over the 1.12 measured at room temperature, and a start from r²SCAN made seven crystals' gaps 6 to 15% narrower.", "β-Ga₂O₃": {"valence": -1.09, "conduction": 4.38}}}, "lowest held charges as the Fermi level rises through the gap of β-Ga₂O₃": {"HSE06": ["+1"], "HISS": ["+1", "−1"], "TASK": ["+1", "−1"], "r²SCAN": ["+1"]}, "charge_transition_levels": [{"charges": "+1/0", "eV": {"HSE06": 6.15, "HISS": 7.0, "TASK": 5.71, "r²SCAN": 5.12}, "against β-Ga₂O₃": {"over the conduction edge": ["HSE06", "HISS", "TASK", "r²SCAN"]}, "in_HSE06": {"both_charges_can_be_the_lowest": false, "mass_weighted_distortion_angstrom_root_u": 5.4, "note": "The two charges differ in their bonds, so the distortion and any relaxation energy include that rebonding, which may have a barrier.", "from the edges of β-Ga₂O₃, eV": {"over_valence": 6.15, "under_conduction": -1.95}, "from the edges of amorphous Al₂O₃, eV": {"over_valence": 5.47, "under_conduction": -0.03}, "at the fixed atoms of charge 0": {"vertical_level_eV": 1.65, "relaxation_energy_eV": 4.5}, "eV in a cell of twice the area": 6.14}}, {"charges": "+1/−1", "eV": {"HSE06": 4.46, "HISS": 5.19, "TASK": 3.88, "r²SCAN": 3.56}, "against β-Ga₂O₃": {"over the conduction edge": ["HSE06", "r²SCAN"], "in the gap": ["HISS", "TASK"]}, "in_HSE06": {"both_charges_can_be_the_lowest": true, "mass_weighted_distortion_angstrom_root_u": 6.2, "note": "The two charges differ in their bonds, so the distortion and any relaxation energy include that rebonding, which may have a barrier.", "from the edges of β-Ga₂O₃, eV": {"over_valence": 4.46, "under_conduction": -0.27}, "from the edges of amorphous Al₂O₃, eV": {"over_valence": 3.78, "under_conduction": 1.66}, "eV in a cell of twice the area": 4.45}}, {"charges": "0/−1", "eV": {"HSE06": 2.77, "HISS": 3.38, "TASK": 2.04, "r²SCAN": 1.99}, "against β-Ga₂O₃": {"in the gap": ["HSE06", "HISS", "TASK", "r²SCAN"]}, "in_HSE06": {"both_charges_can_be_the_lowest": false, "mass_weighted_distortion_angstrom_root_u": 2.8, "note": "The two charges differ in their bonds, so the distortion and any relaxation energy include that rebonding, which may have a barrier.", "from the edges of β-Ga₂O₃, eV": {"over_valence": 2.77, "under_conduction": 1.42}, "from the edges of amorphous Al₂O₃, eV": {"over_valence": 2.09, "under_conduction": 3.35}, "at the fixed atoms of charge −1": {"vertical_level_eV": 0.82, "relaxation_energy_eV": 1.95}, "eV in a cell of twice the area": 2.76}}], "U = E(q+1) + E(q−1) − 2E(q), in eV, by q": {"0": {"HSE06": -3.37, "HISS": -3.62, "TASK": -3.67, "r²SCAN": -3.12}}, "charge_states": [{"charge": "+1", "formation_energy_eV": {"HSE06": -3.43, "HISS": -4.16, "r²SCAN": -2.48}, "in_HSE06": {"net_spin_moment_mu_B": 0, "atoms": [{"atom": "H271", "bonds_angstrom": {"O246": 0.979}, "iao_charge": 0.39}], "new_bonds_angstrom": {"O246–H271": 0.98}, "largest_move_of_a_host_atom_angstrom": {"within 5 Å": 0.26, "beyond": 0.07}, "included_correction_for_periodic_images_eV": 0.1, "near_atoms_angstrom": {"O131": [-0.71, 0.69, -1.08], "Al153": [-0.16, -1.99, 0.74], "O201": [-1.37, -0.84, 1.43], "Al161": [2.08, 0.12, 0.78], "O221": [0.98, 1.32, 1.54], "O125": [2.08, 0.05, -1.02], "O121": [-0.11, -2.07, -1.05], "Al165": [-0.61, 0.7, 2.14], "O253": [1.5, -1.48, 1.3], "Ga52": [0.85, 1.25, -2.09], "Ga53": [-1.34, -0.85, -2.08], "Ga58": [-1.88, 1.89, -0.33], "O209": [-1.69, 2.0, 1.53], "O111": [0.44, -0.49, -3.11], "Ga46": [1.63, -1.73, -2.14], "O136": [1.48, 2.8, -1.12], "H271": [2.82, 1.24, 3.09], "O246": [2.35, 1.67, 3.83]}}, "change of HSE06's formation energy in a cell of twice the area, eV": 0.0, "higher_forms_without_the_electronic_search": {"r²SCAN": [{"eV_higher": 0.44, "net_spin_moment_mu_B": 0, "new_bonds_angstrom": {"O256–H271": 1.01}, "broken_bonds_angstrom": {"Al191–O256": 2.32}}, {"eV_higher": 0.53, "net_spin_moment_mu_B": 0, "new_bonds_angstrom": {"O131–H271": 0.97}}, {"eV_higher": 0.67, "net_spin_moment_mu_B": 0, "new_bonds_angstrom": {"O221–H271": 1.0}, "broken_bonds_angstrom": {"Al179–O261": 2.38, "Al193–O221": 2.6}}, {"eV_higher": 0.71, "net_spin_moment_mu_B": 0, "new_bonds_angstrom": {"O253–H271": 1.02}, "broken_bonds_angstrom": {"Al181–O253": 2.31}}]}}, {"charge": "0", "formation_energy_eV": {"HSE06": 2.72, "HISS": 2.84, "r²SCAN": 2.63}, "in_HSE06": {"net_spin_moment_mu_B": 1, "atoms": [{"atom": "H271", "bonds_angstrom": {}, "iao_charge": 0.05}], "largest_move_of_a_host_atom_angstrom": {"within 5 Å": 0.09, "beyond": 0.02}, "hirshfeld_spins": {"H271": 0.3, "O131": 0.21, "Al153": 0.08, "O201": 0.06}, "hyperfine_couplings_MHz": [{"atom": "H271", "isotope": "H-1", "isotropic": 847.0, "principal_values": [839.5, 841.6, 860.0]}, {"atom": "O131", "isotope": "O-17", "isotropic": -170.1, "principal_values": [-238.2, -136.2, -136.0]}, {"atom": "O201", "isotope": "O-17", "isotropic": -58.0, "principal_values": [-76.5, -48.9, -48.7]}, {"atom": "O221", "isotope": "O-17", "isotropic": -40.9, "principal_values": [-59.3, -31.7, -31.6]}], "localised_orbitals": [{"eV": 2.34, "spin": "up", "filling": 1.0, "share_on_the_near_atoms": 0.91, "largest_shares": {"H271": 0.4, "O131": 0.21, "O201": 0.07, "O221": 0.07}}, {"eV": 5.3, "spin": "down", "filling": 0.0, "share_on_the_near_atoms": 0.54, "largest_shares": {"H271": 0.24, "O131": 0.1}}], "included_correction_for_periodic_images_eV": 0.0, "near_atoms_angstrom": {"H271": [0.0, 0.0, 0.0], "O131": [-0.72, 0.7, -1.12], "Al153": [-0.13, -1.96, 0.75], "Al161": [2.08, 0.09, 0.82], "O201": [-1.42, -0.89, 1.49], "Al165": [-0.57, 0.65, 2.12], "O221": [1.03, 1.32, 1.6], "O125": [2.11, 0.03, -1.02], "O121": [-0.1, -2.11, -1.07], "O253": [1.55, -1.55, 1.33], "Ga52": [0.91, 1.24, -2.12], "Ga53": [-1.33, -0.9, -2.12], "Ga58": [-1.89, 1.91, -0.3], "O209": [-1.66, 1.97, 1.53], "O111": [0.45, -0.5, -3.11], "Ga46": [1.65, -1.75, -2.13], "O136": [1.5, 2.78, -1.13]}}, "change of HSE06's formation energy in a cell of twice the area, eV": 0.0}, {"charge": "−1", "formation_energy_eV": {"HSE06": 5.49, "HISS": 6.22, "r²SCAN": 4.63}, "in_HSE06": {"net_spin_moment_mu_B": 0, "atoms": [{"atom": "H271", "bonds_angstrom": {"Al153": 1.749, "Al165": 1.775, "Al161": 1.826}, "bond_angles_degrees": [100.1, 101.5, 107.4], "iao_charge": -0.28}], "new_bonds_angstrom": {"Al153–H271": 1.75, "Al161–H271": 1.83, "Al165–H271": 1.77}, "largest_move_of_a_host_atom_angstrom": {"within 5 Å": 0.29, "beyond": 0.1}, "localised_orbitals": [{"eV": 1.41, "spin": "both", "filling": 1.0, "share_on_the_near_atoms": 0.86, "largest_shares": {"H271": 0.35, "O221": 0.14, "O201": 0.09, "O253": 0.09}}], "included_correction_for_periodic_images_eV": 0.09, "near_atoms_angstrom": {"H271": [0.24, -0.21, 0.48], "O131": [-0.79, 0.75, -1.26], "Al165": [-0.5, 0.53, 1.91], "Al153": [-0.11, -1.91, 0.75], "Al161": [2.0, 0.05, 0.85], "O125": [2.1, 0.01, -1.03], "O201": [-1.53, -0.98, 1.48], "O121": [-0.1, -2.11, -1.07], "O221": [1.11, 1.4, 1.65], "Ga52": [0.87, 1.23, -2.1], "Ga53": [-1.34, -0.87, -2.1], "Ga58": [-1.88, 1.9, -0.35], "O253": [1.64, -1.67, 1.38], "O209": [-1.59, 1.94, 1.47], "Ga46": [1.64, -1.74, -2.12], "O111": [0.46, -0.51, -3.13], "O136": [1.48, 2.78, -1.14]}}, "change of HSE06's formation energy in a cell of twice the area, eV": -0.01, "higher_forms_without_the_electronic_search": {"r²SCAN": [{"eV_higher": 0.43, "net_spin_moment_mu_B": 0, "new_bonds_angstrom": {"Al169–H271": 1.83, "Al183–H271": 1.71, "Al189–O200": 1.72, "Al191–O240": 1.94, "Al198–O247": 1.93}, "broken_bonds_angstrom": {"Al183–O200": 3.52, "Al189–O247": 3.28, "Al191–O200": 3.31}}, {"eV_higher": 0.71, "net_spin_moment_mu_B": 0, "new_bonds_angstrom": {"Al153–O211": 1.94, "Al166–H271": 1.74, "Al181–H271": 1.76}, "broken_bonds_angstrom": {"Al181–O211": 2.41, "Al193–O261": 2.48}}, {"eV_higher": 0.74, "net_spin_moment_mu_B": 0, "new_bonds_angstrom": {"Al161–H271": 1.73, "Al165–O253": 1.82, "Al181–H271": 1.67}, "broken_bonds_angstrom": {"Al181–O253": 3.27}}, {"eV_higher": 0.86, "net_spin_moment_mu_B": 0, "new_bonds_angstrom": {"Al153–H271": 1.65, "Al162–H271": 1.59, "Al175–O211": 1.95}}, {"eV_higher": 0.94, "net_spin_moment_mu_B": 0, "new_bonds_angstrom": {"Al161–H271": 1.71, "Al163–H271": 1.69}}]}}], "agreement_of_the_functionals": {"formation_energies_of_one_sign": "3 of 3"}, "run_times": ["r²SCAN relaxation in our DFT code (270 atoms): 60 s on 16 vCPUs (AMD EPYC).", "search of the defect's forms with the learned potential PET-MAD, 2 runs (271 atoms): 413 to 718 s each on 16 vCPUs (Intel Xeon).", "r²SCAN single point with a search for lower states in our DFT code (270 atoms): 108 s on 16 vCPUs (AMD EPYC).", "r²SCAN rough single points on the proposed forms in our DFT code, 5 runs (271 atoms): 75 to 142 s each on 16 vCPUs (AMD EPYC, AMD EPYC 9755).", "r²SCAN relaxation in our DFT code, 26 runs (271 atoms): 10 to 26 s each on one H100.", "relaxations with a learned potential, and not DFT, 6 runs (271 atoms): 12 to 23 s each on one shared H100.", "r²SCAN single point with a search for lower states in our DFT code, 3 runs (271 atoms): 12 to 17 s each on one H100.", "HSE06 relaxation in our DFT code (270 atoms): 278 s on 16 vCPUs (AMD EPYC).", "HSE06 single point with a search for lower states in our DFT code (270 atoms): 558 s on 32 vCPUs (AMD EPYC).", "HSE06 relaxation in our DFT code, 7 runs (271 to 541 atoms): 15 to 62 s each on one H100.", "HSE06 single point with a search for lower states in our DFT code, 5 runs (271 atoms): 36 to 79 s each on one H100.", "HISS single point with a search for lower states in our DFT code, 3 runs (271 atoms): 52 to 73 s each on one H100.", "HISS single point with a search for lower states in our DFT code (270 atoms): 734 s on 32 vCPUs (AMD EPYC).", "TASK single point with a search for lower states in our DFT code, 3 runs (271 atoms): 11 to 17 s each on one H100.", "TASK single point with a search for lower states in our DFT code (270 atoms): 107 s on 16 vCPUs (AMD EPYC)."]}